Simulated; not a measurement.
{"formula": "K2RaTa2O7", "space_group": "I4/mmm", "property": "electric field gradients and quadrupole couplings", "method": {"name": "r²SCAN", "program": "dft", "known_error": "In our tests on 74 crystals, 83 quadrupole couplings of various elements lay typically 10% from the measured ones, and within 25% four times in five, though small ones can be far off."}, "notes": ["The gradients are for atoms at rest. Vzz is the tensor's principal value of largest size. A coupling is the size of eQVzz/h, for the isotope's tabulated quadrupole moment Q (Stone, IAEA, INDC(NDS)-0833, 2021). A site's number counts its element's sites in the structure's order.", "Spin–orbit coupling is left out, which can move the gradients at and beside Ta. In our tests it moved some heavy elements' by next to nothing, and Bi's in Bi₂Se₃ by over half.", "We haven't compared a gradient at Ra with measurement, so the known error doesn't cover it.", "The remaining notes are on the crystal's structure and ground state.", "Nearly all the compounds of Ra from which the hull is built are copies of like elements' compounds, so a missing competing phase is likelier than usual.", "The gap in r²SCAN is typically 20 to 30% too narrow, by our tests.", "With spin–orbit coupling a gap in r²SCAN is usually too narrow, so it needn't be nearer the real one than the gap without."], "structure": {"cell": {"a": 4.031, "c": 22.099}, "sites": [["K", "4e", 0, 0, 0.1932], ["Ra", "2a", 0, 0, 0], ["Ta", "4e", 0, 0, 0.3993], ["O", "2b", 0, 0, 0.5], ["O", "4e", 0, 0, 0.3163], ["O", "8g", 0, 0.5, 0.094]], "relaxed_in": "r²SCAN", "starting_structure": "a guess, made by putting other elements into another crystal's structure, with its cell estimated from like compounds, by learned potentials and a fit to DFT's volumes"}, "values": {"sites": {"K": {"Vzz_1e21_V_per_m2": -0.36, "asymmetry": 0.0, "Vzz_axis": "along c (towards a neighbouring O)", "isotope": "39K", "quadrupole_coupling_size_MHz": 0.532, "highest_NQR_line_MHz": 0.266}, "Ra": {"Vzz_1e21_V_per_m2": 7.86, "asymmetry": 0.0}, "Ta": {"Vzz_1e21_V_per_m2": -10.3, "asymmetry": 0.0, "isotope": "181Ta", "quadrupole_coupling_size_MHz": 787, "highest_NQR_line_MHz": 169}, "O1": {"Vzz_1e21_V_per_m2": 3.59, "asymmetry": 0.0, "isotope": "17O", "quadrupole_coupling_size_MHz": 2.22, "highest_NQR_line_MHz": 0.667}, "O2": {"Vzz_1e21_V_per_m2": -2.36, "asymmetry": 0.0, "isotope": "17O", "quadrupole_coupling_size_MHz": 1.46, "highest_NQR_line_MHz": 0.438}, "O3": {"Vzz_1e21_V_per_m2": 3.23, "asymmetry": 0.69, "isotope": "17O", "quadrupole_coupling_size_MHz": 2.0, "highest_NQR_line_MHz": 0.556}}}, "ground_state": {"method": "r²SCAN", "program": "dft", "energy_above_hull_meV_per_atom": 0, "magnetic_order": "none"}, "run_times": {"this_property": ["r²SCAN single point with electric field gradients (12 atoms, 243 k-points): 16 s on 4 vCPUs (Intel Xeon)."]}}